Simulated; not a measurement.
{"formula": "ZrTiIr2Sb2", "space_group": "Pm", "property": "orbital make-up of the electronic states", "method": {"name": "r²SCAN, with Löwdin's projections of the states", "program": "our DFT code", "known_error": "In our tests on 61 crystals, our DFT code and VASP agreed within 0.05 eV on a centre and 1 point on a share nine times in ten, but another choice of orbitals often changes a share by 10 to 60% of itself, and typically moves a centre by 0.1 eV, or by 0.3 for an early metal's d and 0.7 for a metal's p."}, "notes": ["Our DFT code projects the states on free atoms' orbitals, made orthogonal by Löwdin's method, and our own script averages over energy, so counts and shares are approximate.", "A shell's centre is the mean energy of the middle 80% of its filled states, over all its element's atoms, and its marks are the means around their 10% and 90% points. Its count includes its share of the bonds, so a formally empty shell has one too.", "Energies are from the valence-band top, and states are counted down to −12 eV, or −17 for Zr 4d, Ti 3d, Sb 5s and Sb 5p. A shell may have gaps between its marks, so its centre is a mean and needn't be a level. Weight in a distant band can pull a mark far out, and the centre too.", "The shares of the highest filled and the lowest empty state are means over any states that are degenerate with them. Those within 0.3 eV can differ, since a flatter band nearby can outweigh that state.", "The rest of the states lies in shells that aren't named, such as most elements' outer s, or in no orbital, as between the atoms. Most metals' empty p shells aren't projected on, so their neighbours' counts and shares take in part of that weight.", "These states are calculated without spin–orbit coupling, which would split Ir 5d and Sb 5p.", "The remaining notes are on the crystal's structure and ground state.", "The gap in r²SCAN is typically 20 to 30% too narrow, by our tests.", "With spin–orbit coupling a gap in r²SCAN is usually too narrow, so it needn't be nearer the real one than the gap without."], "caution": "The crystal's structure or ground state is in some doubt; see the notes after the results.", "values": {"filled_shells": {"Zr 4d": {"electrons_per_atom": 3.0, "centre_eV": -2.3, "lower_mark_eV": -6.0, "upper_mark_eV": -0.4}, "Ti 3d": {"electrons_per_atom": 2.8, "centre_eV": -1.66, "lower_mark_eV": -4.6, "upper_mark_eV": -0.3}, "Ir 5d": {"electrons_per_atom": 8.1, "centre_eV": -2.89, "lower_mark_eV": -4.7, "upper_mark_eV": -1.3}, "Sb 5s": {"electrons_per_atom": 1.5, "centre_eV": -10.09, "lower_mark_eV": -10.8, "upper_mark_eV": -5.8}, "Sb 5p": {"electrons_per_atom": 3.6, "centre_eV": -3.61, "lower_mark_eV": -5.7, "upper_mark_eV": -0.7}}, "shares_within_0.3_eV_of_the_valence_band_top_percent": {"Ti 3d": 38, "Zr 4d": 26, "Sb 5p": 15, "Ir 5d": 14, "the rest": 7}, "shares_within_0.3_eV_of_the_conduction_band_bottom_percent": {"Ti 3d": 75, "Zr 4d": 14, "Sb 5p": 4, "Ir 5d": 3, "Sb 5s": 1, "the rest": 3}, "shares_of_the_highest_filled_state_percent": {"Ti 3d": 52, "Zr 4d": 34, "Sb 5p": 6, "the rest": 8}, "shares_of_the_lowest_empty_state_percent": {"Ti 3d": 81, "Zr 4d": 16, "the rest": 2}}, "structure": {"cell": {"a": 8.819, "b": 4.411, "c": 13.226, "beta": 109.46}, "sites": [["Zr", "1a", 0, 0, 0], ["Zr", "1a", 0.2511, 0, 0.4985], ["Zr", "1a", 0.5016, 0, -0.0001], ["Zr", "1b", 0.1245, 0.5, 0.7482], ["Ti", "1a", 0.7476, 0, 0.4962], ["Ti", "1b", 0.3769, 0.5, 0.2499], ["Ti", "1b", 0.6246, 0.5, 0.7461], ["Ti", "1b", 0.8746, 0.5, 0.2501], ["Ir", "1a", 0.1871, 0, 0.8744], ["Ir", "1a", 0.441, 0, 0.3713], ["Ir", "1a", 0.6868, 0, 0.8693], ["Ir", "1a", 0.9323, 0, 0.3726], ["Ir", "1b", 0.0644, 0.5, 0.1301], ["Ir", "1b", 0.3196, 0.5, 0.6249], ["Ir", "1b", 0.5667, 0.5, 0.1292], ["Ir", "1b", 0.806, 0.5, 0.6193], ["Sb", "1a", 0.1257, 0, 0.2513], ["Sb", "1a", 0.3784, 0, 0.7487], ["Sb", "1a", 0.6266, 0, 0.2504], ["Sb", "1a", 0.8695, 0, 0.744], ["Sb", "1b", 0.2521, 0.5, 0.0035], ["Sb", "1b", 0.5017, 0.5, 0.4954], ["Sb", "1b", 0.7507, 0.5, 0.9987], ["Sb", "1b", 0.9957, 0.5, 0.4966]], "relaxed_in": "r²SCAN", "starting_structure": "a calculated one from the Open Quantum Materials Database"}, "ground_state": {"method": "r²SCAN", "program": "our DFT code", "energy_above_hull_meV_per_atom": 12, "magnetic_order": "none"}, "notes_on_the_results": {"notes": ["The remaining notes are on the crystal's structure and ground state.", "The ground state's band edges weren't searched for again with spin–orbit coupling, so its gap with that may be too wide."]}, "run_times": {"this_property": ["Our DFT code, r²SCAN single point with density of states (24 atoms, 54 k-points, 455-point k-mesh for the density of states): 4.5 min on 16 vCPUs (AMD EPYC)."]}}